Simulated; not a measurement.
{"film": "amorphous Ga₂O₃", "defect": "one added H", "method": "Plane-wave PAW DFT in VASP 6.6.1, with the potentials In_d, Ga_d_GW, Zn, O and H, at 450 eV, in a periodic amorphous cell of about 72 metal atoms, made self-consistent at the one k-point (¼, ¼, ¼). Each run begins with a rough one in PBEsol, which in a charged cell gives a BRMIX warning, as it starts from neutral atoms. Every run is a single point at a structure that r²SCAN relaxed in our DFT code, in a cell that a learned potential had quenched. A defect's structure is a minimum from a search about one site. It needn't be the lowest there, nor its charge the stable one. The cell has one defect for about 100 O, and a uniform background cancels any charge. Its O are matched to the perfect film's by the least movement, which also names any vacant site, and a distance from the defect is from the nearest of that site and its H. r²SCAN and LAK are meta-GGAs, and HSE06 is a screened hybrid. A shift is a core electron's binding energy, as XPS sees it, less its element's mean in the perfect cell. An initial-state shift has no hole, and is that of the depth of r²SCAN's 1s level, for the metals too. A shift with the hole comes from the cost in total energy of taking an electron from one atom's O 1s, In 3d, Ga 2p or Zn 2p shell and out of the cell, while the valence electrons relax, without spin, and the atoms and the other core electrons are held. That cost less the 1s level's depth is set against its mean over eight O, or two atoms of that metal, drawn at random from the perfect cell, and the difference is added to the initial-state shift. A defect's cell is aligned with the perfect one on the levels of the half of the atoms that lie furthest from the defect. The atoms described are any hydroxyl's O, the nearest metal to any H on metal and, where electrons are trapped, the nearby metal or pair of metals whose spheres gain most s electrons in r²SCAN. Beside an H, those must also match the metals that hold the electrons in our DFT code. If that leaves no O or no metal, the most changed one is added, which is that within 4 Å whose 1s level the defect moves most, up or down. In, Ga and Zn count as bonded to O within 2.65, 2.35 and 2.5 Å, and to H within 2.45, 2.2 and 2.25, and H to O within 1.3.", "film's_making": "The film is modelled by 8 cubic, periodic and stoichiometric cells of 180 atoms, with no surface and no hydrogen of their own. A learned potential cooled each from a melt, at 10 K/ps from 1,900 to 700 K, at no pressure. r²SCAN relaxed the cells to zero pressure, though a cube keeps a shear stress of about 1 GPa, and aged them: it put a vacancy (neutral, and +2) or a proton at each O, or a hydride beside each metal atom, relaxed, undid that and relaxed again, and kept any form that was over 0.04 eV lower with no O–O or metal–metal bond. A wider search can still find lower ones. A sputtered or ALD film isn't made so, and its structure may differ.", "known_errors": "An initial-state shift can have the wrong sign beside a defect: in our first 450 or so defects, r²SCAN's hole added 0.4 to 1.0 eV at a hydroxyl, and took 0.3 to 1.0 eV from a metal with trapped electrons, 0.2 ± 0.1 from a hydride's metal and 0.1 ± 0.2 from an O beside a vacancy. Beside a charged defect that was alone, with no free carriers, the shifts would be roughly 0.2 eV higher for each positive charge and lower for each negative one, which can be 100% of them, and that isn't added. The few drawn atoms leave the zero of the shifts with a hole unsure by about 0.04 eV, or 8% of a shift of 0.5 eV. In five defects' cells, a cutoff of 600 eV or four k-points moved r²SCAN's shifts by at most 0.01 eV, or 2% of their mean size. Between gases, such shifts were within about 5% of those of PySCF with all electrons, though each metal had only two or three gases. No larger cell was tried, and no second code has repeated a film.", "lab_check": "Against hydroxyls' measured O 1s shifts in eight crystalline hydroxides and oxyhydroxides, r²SCAN's were 14% (0.16 eV) off on average, mostly too small, which passes our bar of 25%. LAK's and HSE06's were 12% off. In amorphous InGaZnO₄, ZnGa₂O₄ and ZnAl₂O₄, seven separations of O 1s from a metal's line, less the same in that metal's own oxide, were 92% (0.23 eV) off in r²SCAN, which misses that bar, though the sources themselves scatter by 0.1 to 0.3 eV. The shifts of metal–metal bonds in GaSe and InSe had the right sign and were 33% too small, but are too few for a test. No shift at a vacancy or a hydride was checked.", "series": "XPS shifts: added H atoms in amorphous Ga₂O₃", "cell": {"name": "cell 5, site 136", "atoms_with_no_defect": "Ga72 O108", "side_Å": 12.87, "film's_density_g/cm³": 5.26}, "charge": "−1", "hydrogen_is": "H on metal", "atoms_within_4_Å_of_the_defect_or_described_below,_by_their_numbers_in_this_cell,_xyz_in_Å": "H 180: 0.00 0.00 0.00; Ga 15: 0.71 -0.88 1.04; O 103: 1.02 1.44 -1.51; Ga 33: 2.35 0.23 -1.09; O 162: 2.58 -0.61 0.57; O 178: 0.04 -2.58 0.95; O 156: 0.53 -0.28 2.77; O 150: -2.18 1.88 -0.04; O 134: -2.63 -1.26 0.89; O 136: -0.50 -0.68 -2.96; Ga 46: -0.29 1.38 3.07; Ga 60: 0.04 1.16 -3.20; O 145: 2.36 -1.27 -2.23; Ga 45: -2.86 1.24 -1.57; Ga 35: -1.64 -2.70 1.70; O 73: 2.86 2.28 0.32; O 175: -2.13 1.26 2.72; O 171: -1.59 1.88 -2.75; O 157: -3.15 -0.49 -1.86; Ga 5: 1.68 3.21 -0.84; Ga 36: 0.88 -1.84 -3.20; Ga 7: -1.41 3.59 -0.10; O 110: 0.88 2.66 2.68; Ga 66: -3.00 -0.41 2.56", "about_this_form": ["This form came from a search for H on metal, which usually isn't the lowest at this charge: in r²SCAN a hydroxyl beside a metal–metal bond is often lower."], "atoms": [{"line": "O 1s of atom 162", "is": "the most changed O within 4 Å", "neighbours_(and_how_many_O_each_metal_has)": "Ga at 1.87 Å (4 O), Ga at 1.94 Å (6 O), Ga at 1.94 Å (3 O)", "from_the_defect_Å": 2.71, "in_the_perfect_film": "Ga at 1.86 Å (4 O), Ga at 1.89 Å (4 O), Ga at 2.01 Å (6 O)", "moved_from_there_Å": 0.01, "initial-state_shift_in_r²SCAN_eV": 0.01, "of_which_the_change_from_the_perfect_film_eV": -0.54, "shift_with_the_hole_eV": {"r²SCAN": -0.12, "LAK": -0.1, "HSE06": -0.12}}, {"line": "Ga 2p of atom 15", "is": "the nearest metal to an H on metal", "neighbours": "O at 1.83, 1.84 and 1.94 Å; H at 1.54 Å; nearest metal Ga at 2.91 Å", "from_the_defect_Å": 1.54, "in_the_perfect_film": "O at 1.76, 1.82, 1.86 and 2.14 Å; nearest metal Ga at 2.94 Å", "moved_from_there_Å": 0.75, "initial-state_shift_in_r²SCAN_eV": -0.73, "of_which_the_change_from_the_perfect_film_eV": -0.75, "shift_with_the_hole_eV": {"r²SCAN": -0.81, "LAK": -0.85, "HSE06": -0.87}}], "other_atoms_within_4_Å": {"columns": "the atom (and its neighbours), its distance from the defect in Å, its initial-state shift in r²SCAN, and the change in that from the perfect film, in eV", "rows": ["O 103 (Ga3) 2.32 -0.44 -0.30", "Ga 33 (4 O) 2.60 0.26 -0.15", "O 178 (Ga3, was Ga2) 2.75 -0.91 0.18", "O 156 (Ga3) 2.84 -0.72 -0.33", "O 150 (Ga3) 2.88 -0.14 -0.02", "O 134 (Ga3) 3.05 -0.48 0.25", "O 136 (Ga3) 3.07 0.32 0.02", "Ga 46 (4 O) 3.37 -0.62 -0.03", "Ga 60 (5 O) 3.41 0.19 -0.07", "O 145 (Ga3) 3.49 0.37 0.00", "Ga 45 (4 O) 3.49 -0.20 0.03", "Ga 35 (5 O) 3.58 -0.59 0.10", "O 73 (Ga3) 3.67 0.41 -0.07", "O 175 (Ga3) 3.68 -0.21 0.09", "O 171 (Ga3) 3.69 -0.11 -0.03", "O 157 (Ga3) 3.69 -0.19 0.02", "Ga 5 (5 O, was 4 O) 3.72 -0.11 -0.15", "Ga 36 (4 O) 3.80 0.22 -0.04", "Ga 7 (4 O) 3.86 -0.26 -0.03", "O 110 (Ga2) 3.88 -1.07 0.01", "Ga 66 (5 O) 3.97 -0.28 0.15"]}, "initial-state_shifts_in_r²SCAN_of_the_cell's_108_O": {"mean_change_from_the_perfect_film_of_the_13_within_4_Å_eV": -0.06, "greatest_eV": {"here": 0.76, "at_the_same_sites_in_the_perfect_film": 1.3}, "number_over_+0.8_eV": {"here": 0, "at_the_same_sites_in_the_perfect_film": 1}}, "rough_addition_to_the_shifts_beside_the_defect_if_it_were_alone,_with_no_background_or_free_carriers,_as_a_point_charge_in_the_film's_calculated_static_permittivity_eV": -0.23, "mean_seconds_for_one_hole_on_16_vCPUs,_with_the_last_two_starting_from_r²SCAN's_orbitals": {"the start in PBEsol": 212, "r²SCAN": 271, "LAK": 324, "HSE06": 1950}, "run_times": ["r²SCAN ground state, with core levels and field gradients, in VASP, 2 runs (180 to 181 atoms): 515 to 764 s each on 16 vCPUs (AMD EPYC, Intel Xeon).", "single points with a core hole in r²SCAN, then LAK, then HSE06, in VASP, 2 runs (181 atoms): 2,646 to 2,868 s each on 16 vCPUs (Intel Xeon).", "LAK ground state, with core levels and field gradients, in VASP (181 atoms): 915 s on 16 vCPUs (Intel Xeon).", "HSE06 ground state, with core levels and field gradients, in VASP (181 atoms): 3,495 s on 16 vCPUs (Intel Xeon)."]}